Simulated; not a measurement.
{"formula": "MgV4Ir5", "space_group": "P4/mmm", "property": "Mössbauer parameters", "of": {"nucleus": "193Ir"}, "method": {"name": "r²SCAN", "program": "dft", "known_error": "These runs use the DFT code's usual PAW data, as the ground state did."}, "notes": ["The hyperfine field rests on the calculated magnetic order, leaves out its orbital and dipolar parts, which can be as large, and isn't given as a value. It has hardly been tested at this nucleus, and may be several times off.", "Spin–orbit coupling is left out, which can move the gradients at and beside Ir. In our tests it moved some heavy elements' by next to nothing, and Bi's in Bi₂Se₃ by over half.", "The gradients are those of the magnetic state, whose order, uneven filling of the orbitals or slight distortion can give a site a gradient or an asymmetry that the structure's symmetry forbids.", "A range runs over a site's atoms, which the magnetic state makes differ.", "The remaining notes are on the crystal's structure and ground state.", "r²SCAN can give a metal moments that are too large, or that the real one lacks, and can choose the wrong order."], "caution": "The crystal's structure or ground state is in some doubt; see the notes after the results.", "structure": {"cell": {"a": 2.806, "c": 17.842}, "sites": [["Mg", "1a", 0, 0, 0], ["V", "2g", 0, 0, 0.1997], ["V", "2g", 0, 0, 0.4003], ["Ir", "1d", 0.5, 0.5, 0.5], ["Ir", "2h", 0.5, 0.5, 0.1091], ["Ir", "2h", 0.5, 0.5, 0.3024]], "relaxed_in": "r²SCAN", "starting_structure": "a calculated one from the Alexandria database"}, "values": {"sites": {"Ir1": {"isomer_shift_mm_per_s": 1.22, "quadrupole_splitting_mm_per_s": 1.16, "Vzz_1e21_V_per_m2": 7.53, "asymmetry": 0, "Vzz_axis": "along c", "contact_hyperfine_field_T": null}, "Ir2": {"isomer_shift_mm_per_s": 1.16, "quadrupole_splitting_mm_per_s": 3.41, "Vzz_1e21_V_per_m2": 22.1, "asymmetry": 0, "Vzz_axis": "along c", "contact_hyperfine_field_T": null}, "Ir3": {"isomer_shift_mm_per_s": 1.19, "quadrupole_splitting_mm_per_s": {"from": 1.42, "to": 1.64}, "Vzz_1e21_V_per_m2": {"from": 9.2, "to": 10.6}, "asymmetry": 0, "Vzz_axis": "along c", "contact_hyperfine_field_T": null}}, "mean_isomer_shift_mm_per_s": 1.18}, "ground_state": {"method": "r²SCAN", "program": "dft", "energy_above_hull_meV_per_atom": 40, "magnetic_order": "ferrimagnetic", "kind_of_order_is_decided_in_this_method": false}, "notes_on_the_results": {"notes": ["The parameters are for atoms at rest. Velocities are for the γ ray of 73 keV. The splitting has the sign of eQVzz, for the ground level's tabulated quadrupole moment Q of +751 mb (Stone, IAEA, INDC(NDS)-0833, 2021). A site's number counts its element's sites in the structure's order.", "At Ir1 the calculation gives a contact hyperfine field of −46.4 T, counted as positive along the crystal's net spin moment.", "At Ir2 the calculation gives a contact hyperfine field of −28.5 to +34.8 T, counted as positive along the crystal's net spin moment.", "At Ir3 the calculation gives a contact hyperfine field of −44.9 to −2.3 T, counted as positive along the crystal's net spin moment.", "By Löwdin's projections in the DFT code, Ir1's d orbitals hold 7.95 electrons, and dxy + dx²−y² − (dxz + dyz)/2 − dz² is −0.04, with z along the axis of Vzz; Ir2's d orbitals hold 8.15 electrons, and dxy + dx²−y² − (dxz + dyz)/2 − dz² is −0.12, with z along the axis of Vzz; Ir3's d orbitals hold 7.96 electrons, and dxy + dx²−y² − (dxz + dyz)/2 − dz² is −0.06, with z along the axis of Vzz. These counts move charge from anions to cations, so they compare only between sites with like neighbours, and to about 0.03 electron. A positive imbalance makes Vzz more positive, but uneven p orbitals, which aren't counted, often outweigh it.", "The isomer shift is against Ir metal, from the density at the nucleus by a straight line that is fitted to the measured shifts of 7 sites. So few sites make the known error itself unsure, and five of them are complex ions, which we calculated in salts of our own choice.", "The remaining notes are on the crystal's structure and ground state.", "The magnetic order is undecided, since the lowest states are too close to rank with confidence."]}, "run_times": {"this_property": ["r²SCAN single point with electric field gradients (10 atoms, 2,700 k-points, spin-polarised): 3.9 min on 16 vCPUs (Intel Xeon).", "r²SCAN single point with electric field gradients on a coarser k-mesh as a check (10 atoms, 1,352 k-points, spin-polarised): 6.0 min on 4 vCPUs (Intel Xeon).", "r²SCAN single point (10 atoms, 1,024 k-points, spin-polarised): 71 s on 16 vCPUs (AMD EPYC).", "Together these used 1.7 vCPU-hours."]}}